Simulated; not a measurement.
{"formula": "Sc3IrGaAl2Ge2", "space_group": "Amm2", "property": "plasma frequency and Fermi velocity", "method": {"name": "r²SCAN", "program": "The DFT code and BoltzTraP2 26.3.1", "known_error": "In our tests on 28 metals, its plasma frequencies missed the measured ones by 13% in the median and were mostly too high, most of all in the magnets Fe and FeSn, at 1.7 and 2.6 times the measured."}, "notes": ["BoltzTraP2 interpolated the bands from 230 irreducible k-points. The sums over the Fermi surface are at 300 K, without spin–orbit coupling. The plasma frequency is Drude's, unscreened. All electrons are taken to have one mean free path λ, which isn't calculated. Correlations that make electrons heavier are left out."], "structure": {"cell": {"a": 4.07, "b": 11.498, "c": 6.682}, "sites": [["Sc", "2a", 0, 0, 0], ["Sc", "4d", 0, 0.2062, 0.3778], ["Ir", "2a", 0, 0, 0.5916], ["Ga", "2b", 0.5, 0, 0.3452], ["Al", "4e", 0.5, 0.1172, 0.7041], ["Ge", "4e", 0.5, 0.1681, 0.0842]], "relaxed_in": "r²SCAN", "starting_structure": "a calculated one from the Open Quantum Materials Database"}, "values": {"plasma_frequency_eV": 2.78, "rms_fermi_velocity_1e5_m_per_s": 4.33, "resistivity_times_mean_free_path_1e-16_ohm_m2": 28.9, "lowest_plasma_frequency_eV": 2.61, "highest_plasma_frequency_eV": 3.02, "resistivity_times_mean_free_path_along_best_axis_1e-16_ohm_m2": 21.1, "resistivity_times_mean_free_path_along_worst_axis_1e-16_ohm_m2": 36.6}, "ground_state": {"method": "r²SCAN", "program": "dft", "energy_above_hull_meV_per_atom": 0, "magnetic_order": "none"}, "notes_on_the_results": {"notes": ["The plasma frequency is 3.02 eV along a, 2.69 along b and 2.61 along c, with a root mean square of 2.78. On their own k-mesh, these sums have 0.27 states per eV and atom at the Fermi level.", "The resistivity times λ is 21.1 × 10⁻¹⁶ Ω m² along a, 34.5 along b and 36.6 along c, with a harmonic mean of 28.9."]}, "run_times": {"this_property": ["r²SCAN single point with band energies (9 atoms, 288 k-points, bands at 92 k-points): 20 s on 4 vCPUs (AMD EPYC).", "r²SCAN single point with band energies, 2 runs (9 atoms, 288 k-points): 12 s (bands at 230 k-points) and 24 s (bands at 320 k-points) on 16 vCPUs (AMD EPYC).", "BoltzTraP2, band interpolation and Boltzmann transport, 2 runs (9 atoms): 2 s (5 bands, 92 irreducible k-points) and 3 s (6 bands, 230 irreducible k-points) on 4 vCPUs (AMD EPYC).", "Together these used 11 vCPU-minutes."]}}